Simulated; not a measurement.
{"formula": "TiAu2", "space_group": "I4/mmm", "property": "surface energy and work function", "of": {"face": "(0 0 1)", "termination": "Au, with Ti at 1.41 Å beneath it as cut"}, "method": {"name": "r²SCAN on a slab", "program": "dft", "known_error": "In our r²SCAN tests on four faces of Fe and Ni, work functions were 0.25 to 1.0 eV too low, and Fe's mean surface energy matched measurement; other magnets' are untested."}, "notes": ["The slab was started in the crystal's magnetic order, and no other was tried at the face.", "The surface stress is rough: in our test on one face of a metal, it went from 0.8 to 1.9 N/m with the mesh and the thickness.", "The moments are sizes, for each element's outermost atoms, however deep those lie. Each is within a sphere whose radius is about 0.4 of its atom's shortest bond, so a change in that bond at the face changes the value by that alone.", "The cut breaks 33.9 Au–Au (2.84 Å) and 17.0 Ti–Au (2.88 Å) bonds per nm², for the two new faces together.", "The slab is bare and stoichiometric. A learned potential (PET-OMat) chose its cut and starting positions, from which r²SCAN relaxed it. A reconstruction may have been missed, and no other thickness was tried.", "The values leave out spin–orbit coupling.", "The remaining notes are on the crystal's structure and ground state.", "r²SCAN can give a metal moments that are too large, or that the real one lacks, and can choose the wrong order."], "structure": {"cell": {"a": 3.434, "c": 8.585}, "sites": [["Ti", "2a", 0, 0, 0], ["Au", "4e", 0, 0, 0.3356]], "relaxed_in": "r²SCAN", "starting_structure": "a calculated one from the Materials Project", "slab": {"atoms": 12, "thickness_A": 17.2, "surface_cell": {"a": 3.43, "b": 3.43, "gamma": 90.0}}}, "values": {"surface_energy_J_per_m2": 1.83, "work_function_eV": 5.02, "tensile_surface_stress_averaged_over_directions_N_per_m": 3.3, "outer_atoms_move_out_from_slab_middle_A": {"Au": 0.04}, "moment_within_spheres_of_topmost_atoms_μB": {"Ti": 0.73}, "their_moment_within_spheres_in_the_crystal_μB": {"Ti": 0.65}}, "ground_state": {"method": "r²SCAN", "program": "dft", "energy_above_hull_meV_per_atom": 0, "magnetic_order": "antiferromagnetic"}, "run_times": {"this_property": ["The learned potential PET-OMat, screening and relaxations of candidate slabs, 3 runs (at most 96 atoms): from 16 s (1 face) to 2.1 min (12 faces) on 16 vCPUs, summing to 3.1 min.", "r²SCAN relaxation in a fixed cell, 5 runs (spin-polarised, cell with vacuum): from 89 s (12 atoms, 121 k-points, 5 steps) to 87 min (48 atoms, 24 k-points, 5 steps) on 16 vCPUs, summing to 2.4 h.", "r²SCAN single point, 8 runs (spin-polarised): from 21 s (6 atoms, 2,048 k-points) to 51 min (48 atoms, 48 k-points, cell with vacuum) on 16 vCPUs, summing to 66 min.", "r²SCAN single point (48 atoms, 48 k-points, spin-polarised, cell with vacuum): 13 min on 32 vCPUs (AMD EPYC).", "Together these used 64 vCPU-hours.", "These runs were for 5 cuts of its faces together."]}}